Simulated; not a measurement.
{"formula": "Mg13Al14", "space_group": "Im-3m", "property": "surface energy and work function", "of": {"face": "(3 1 0)", "termination": "Mg, with Mg2Al2 at 0.09 Å beneath it as cut"}, "method": {"name": "r²SCAN on a slab", "program": "dft", "known_error": "In our r²SCAN tests, work functions were 0.2 eV too low on average and up to 0.7 (37 faces of 16 crystals), and five elements' mean surface energies within 21% of measurement; compounds' are untested."}, "notes": ["The surface stress is rough: in our test on one face of a metal, it went from 0.8 to 1.9 N/m with the mesh and the thickness.", "The slab is bare and stoichiometric. A learned potential (PET-OMat) chose its cut and starting positions, from which r²SCAN relaxed it, with its middle held. A reconstruction may have been missed, and no other thickness was tried.", "The remaining notes are on the crystal's structure and ground state.", "A real form can lie above another if it is made at high pressure or temperature. DFT can also misrank two forms, as r²SCAN puts rutile above anatase, and hcp Co above bcc."], "caution": "Some of these results are doubtful; see the notes after them.", "structure": {"cell": {"a": 10.09}, "sites": [["Mg", "2a", 0, 0, 0], ["Mg", "24h", 0, 0.3425, 0.3425], ["Al", "12e", 0.3037, 0, 0], ["Al", "16f", 0.1709, 0.1709, 0.1709]], "relaxed_in": "r²SCAN", "starting_structure": "a calculated one from the Materials Project", "slab": {"atoms": 108, "thickness_A": 12.8, "surface_cell": {"a": 10.09, "b": 16.73, "gamma": 107.5}}}, "values": {"surface_energy_J_per_m2": 0.78, "work_function_eV": 3.72, "tensile_surface_stress_averaged_over_directions_N_per_m": 0.9, "outer_atoms_move_out_from_slab_middle_A": {"Mg": -0.08}}, "ground_state": {"method": "r²SCAN", "program": "dft", "energy_above_hull_meV_per_atom": 101, "magnetic_order": "none"}, "notes_on_the_results": {"notes": ["Relaxed in a learned potential, the crystal itself gains a little by distorting, which may have lowered this surface energy by up to 0.06 J/m².", "The cut breaks 23.6 Mg–Al (2.99 to 3.33 Å), 12.4 Mg–Mg (2.92 to 3.18 Å) and 8.7 Al–Al (2.77 to 2.78 Å) bonds per nm², for the two new faces together.", "Another cut of this face gives 0.86 J/m².", "The remaining notes are on the crystal's structure and ground state.", "Another structure of this formula, one built by analogy with a form of Ca₁₃Al₁₄, in space group C2/m, lies 46 meV per atom below the crystal."]}, "run_times": {"this_property": ["The learned potential PET-OMat, first guess at the structure, which DFT may not use (27 atoms): 13 s on 4 vCPUs (AMD EPYC).", "The learned potential PET-OMat, screening and relaxations of candidate slabs, 5 runs: from 1.9 min (at most 112 atoms, 1 face) to 5.8 min (at most 112 atoms, 6 faces) on 16 vCPUs, summing to 15 min.", "r²SCAN relaxation in a fixed cell, 6 runs (cell with vacuum): from 42 s (81 atoms, 16 k-points, 4 steps) to 2.9 min (108 atoms, 16 k-points, 6 steps) on 16 vCPUs (AMD EPYC), summing to 9.6 min.", "r²SCAN single point, 9 runs: from 32 s (27 atoms, 468 k-points) to 3.5 min (108 atoms, 36 k-points, cell with vacuum) on 16 vCPUs (AMD EPYC), summing to 13 min.", "Together these used 10 vCPU-hours.", "These runs were for 6 cuts of its faces together."]}}